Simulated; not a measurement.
{"formula": "Al2O3", "space_group": "R-3c", "property": "an insulator's gap by GW with its levels iterated, and r²SCAN's screening held", "method": {"name": "evGW₀, starting from the crystal as relaxed in r²SCAN", "program": "VASP 6.6.1; our DFT code", "as_run": ["evGW₀, by VASP on top of our DFT code's G₀W₀, on the structure that r²SCAN relaxed in our DFT code, without spin–orbit coupling or phonons. The levels in G are iterated, while the orbitals and the screening stay r²SCAN's."], "by_quantity": ["band gap, least direct gap: evGW₀"], "in_general": "The quasiparticle levels are put back into the Green's function until they reproduce themselves, while the orbitals and the screening stay r²SCAN's. That suits s and p semiconductors, and fails where r²SCAN's bands are poor. Spin–orbit coupling and phonons are left out. On nine simple solids it missed measured gaps, with phonons' effect removed, by 0.1 eV on average and 0.4 at worst. Our DFT code calculates the first step and VASP the further cycles. Our own scripts extrapolate the first step in plane waves and k-points, add the cycles' change, and interpolate onto denser bands."}, "notes": ["evGW₀, by VASP on top of our DFT code's G₀W₀, on the structure that r²SCAN relaxed in our DFT code, without spin–orbit coupling or phonons. The levels in G are iterated, while the orbitals and the screening stay r²SCAN's."], "caution": "Some of these results are doubtful; see the notes after them.", "values": {"band_gap_by_evGW₀_in_eV": 9.97, "least_direct_gap_by_evGW₀_in_eV": 9.97}, "structure": {"cell": {"a": 4.759, "c": 12.995}, "sites": [["Al", "12c", 0, 0, 0.1481], ["O", "18e", 0.3064, 0, 0.25]], "relaxed_in": "r²SCAN", "starting_structure": "a measured one from the Crystallography Open Database"}, "notes_on_the_results": {"notes": ["Band gap by evGW₀: 9.97 eV, direct, at Γ. Other k-points, in another valley or along a flat band, lie so near an edge in energy that whether the gap is direct is too close to tell.", "Between the two edge states r²SCAN gives a gap of 7.14 eV, one step of GW from it gives 9.64 and evGW₀ gives 9.97.", "One step keeps only the share Z of the correction, 0.82 at the top and 0.86 at the bottom, and iterating the levels restores part of the rest.", "Convergence: the first step is our DFT code's, extrapolated in its k-mesh and basis, with a remainder that is fitted to higher cutoffs in small cells. What the cycles add to it is VASP's, on 27 k-points with the screening cut off at 100 eV. The numerical error is about ±0.09 eV, its largest part from the first step's extrapolations."], "on_the_method": {"caveats": ["The numerical error is about ±0.09 eV, its largest part from the first step's extrapolations."], "uncertainty_of_the_calculation": {"band gap": "0.09 eV"}}}, "run_times": {"this_calculation": ["Our DFT code, G₀W₀@r²SCAN quasiparticle energies with their ground state, 5 runs (10 atoms): from 16 s (2×2×2 k-mesh, 217 bands, 100 eV screening cutoff) to 5.2 min (2×2×2 k-mesh, 849 bands, 260 eV screening cutoff) on 4 vCPUs (Intel Xeon), summing to 11 min.", "Our DFT code, G₀W₀@r²SCAN quasiparticle energies with their ground state (10 atoms, 2×2×2 k-mesh, 1,583 bands, 400 eV screening cutoff): 7.6 min on 16 vCPUs (Intel Xeon).", "Our DFT code, r²SCAN single point with band energies (10 atoms, 100 k-points, bands at 14 k-points): 3 s on 4 vCPUs (Intel Xeon)."]}}